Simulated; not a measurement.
{"formula": "Co2FeAl", "space_group": "P4/mmm", "property": "phonon-limited electrical resistivity", "method": {"name": "Harmonic phonons and their coupling to each spin's electrons by linear response in PBEsol, without spin–orbit coupling, and then the Boltzmann equation with the spins held in the ground state's order, whose result our own script scales to the converged plasma energies", "program": "dft", "known_error": "It leaves out magnons and disorder of the spins, and in our tests it gave 0.24 to 0.79 times the measured resistivities of seven magnets that are ordered at 300 K, and Fe's current a polarisation of 21%, against 77% measured in a film (arXiv:2412.20531)."}, "notes": ["The mesh of phonons stands for a supercell 11 Å wide.", "The resistivity that is given without an axis is the inverse of the conductivity's mean over directions, any mean free path is a mean too, and each plasma energy a root mean square.", "Magnons and disorder of the spins are left out. They add to the resistivity and mix the two spins' currents, the more so the nearer the ordering temperature is, which isn't calculated here.", "A magnet's phonons are interpolated plainly, with no correction from the mesh for the Fermi surface, which can put λ a fifth or more off.", "These numbers are for spins that are held in order, which can itself make directions differ. If the real crystal orders only below 300 K, or not at all, then at 300 K its current isn't polarised, and any disordered moments may scatter more than the phonons do.", "It's in PBEsol since we don't run r²SCAN's linear response on magnets.", "The remaining notes are on the crystal's structure and ground state.", "r²SCAN puts the magnetic metals Cr, Fe and Co too low in energy beside many of their compounds, so one that has been made can seem unstable, most of all where that element is among its competing phases.", "r²SCAN can give a metal moments that are too large, or that the real one lacks, and can choose the wrong order."], "caution": "Some of these results are doubtful; see the notes after them.", "values": {"resistivity_300K_microohm_cm": 5.3, "resistivity_by_axis_300K_microohm_cm": {"a": 5.0, "c": 6.2}, "current_weighted_mean_free_path_300K_nm": 30, "currents_spin_polarisation_towards_the_majority_percent": 51, "largest_size_of_that_polarisation_along_any_direction_percent": 60, "carriers_by_spin": {"majority": {"plasma_energy_eV": 4.5, "states_at_fermi_level_per_eV_per_atom": 0.19, "electron_phonon_coupling_lambda": 0.13, "transport_electron_phonon_coupling": 0.13}, "minority": {"plasma_energy_eV": 1.6, "states_at_fermi_level_per_eV_per_atom": 0.069, "electron_phonon_coupling_lambda": 0.057, "transport_electron_phonon_coupling": 0.053}}}, "structure": {"cell": {"a": 2.843, "c": 5.649}, "sites": [["Co", "2g", 0, 0, 0.241], ["Fe", "1c", 0.5, 0.5, 0], ["Al", "1d", 0.5, 0.5, 0.5]], "relaxed_in": "r²SCAN", "starting_structure": "a calculated one from the Open Quantum Materials Database"}, "ground_state": {"method": "r²SCAN", "program": "dft", "energy_above_hull_meV_per_atom": 34, "magnetic_order": "ferromagnetic"}, "notes_on_the_results": {"notes": ["The values aren't for the structure given, but for the one to which it relaxes again in PBEsol, where its volume is 1.8% smaller. The moments within its atoms' spheres are 9% below the ground state's, and its net moment is 5.03 μB per formula unit, against the ground state's 5.15.", "The current is shared between the spins by Ziman's formula, as if only phonons scattered, and no collision flipped a spin. Its polarisation is then +51% in the mean over directions, and runs from +48% to +60% with the direction.", "Any mean free path isn't scaled to the converged plasma energies, and its convergence wasn't checked. With an eighth of the points on the mesh for the Fermi surface, the resistivity differs by up to 1%. For any spin that carries much of the current, the full mesh's density of states is within 3% of the converged one. The phonons' own mesh wasn't refined.", "The remaining notes are on the crystal's structure and ground state.", "The crystal lies 34 meV per atom above another structure of this formula, one from the Materials Project in space group Fm-3m."]}, "run_times": {"this_property": ["PBEsol single point (4 atoms, 192 k-points, spin-polarised): 3 s on 4 vCPUs (AMD EPYC).", "PBEsol relaxation (4 atoms, 810 k-points, spin-polarised, 6 steps): 9 s on 4 vCPUs (AMD EPYC).", "PBEsol relaxation (4 atoms, 4,624 k-points, spin-polarised, 4 steps): 12 s on 16 vCPUs (AMD EPYC).", "PBEsol DFPT electron–phonon coupling with its ground state and Boltzmann resistivity (4 atoms, 864 k-points, 32-point q-mesh, 16,384-point fine k- and q-mesh, spin-polarised): 7.7 min on 60 vCPUs (Intel Xeon).", "Together these used 7.8 vCPU-hours."]}}